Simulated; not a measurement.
{"title": "A matched pair for the selective deposition of HfO₂: Hf(NMe₂)₄, with aniline as the inhibitor, on W(110) and on fluorinated Si₃N₄", "precursor": "Hf(NMe₂)₄ [tetrakis(dimethylamido)hafnium]", "inhibitor": "aniline", "co-reactant": "H₂O [water]", "series": ["Selective deposition: Hf(NMe₂)₄ [tetrakis(dimethylamido)hafnium], after aniline, on two surfaces. The first is bare W(110), and the second is each member in turn"], "method": "Plane-wave PAW DFT, on periodic slabs. Learned potentials quenched any glass and proposed the poses and paths, and r²SCAN+rVV10 refined the lowest, so it gives the structures, bond lengths and charges. The other functionals' energies are single points on those structures, with hybrids only where the slab has a gap. A lower pose or path may exist, and only a few sorts of first reaction were searched. On a layer those were up to three sorts at what is left of the surface, and one attack on the inhibitor.", "known_errors": "Such calculations failed our test of whether they predict a measured selectivity. A kinetic rule, which we fixed beforehand, turned their energies into a call of growth on one surface, on the other, or with no selectivity. It was right for 22 of 50 published cases (44%), where always saying “no selectivity” is right for 25. Of the 25 selective cases it got 6 and had 3 backwards, and it called 9 of the other 25 selective. Where all the functionals agreed it was right for 19 of 38. On 24 further cases it got 11, as does that same guess. This tests the slabs, the energies and that rule together, and says nothing of any one energy's accuracy. The simpler comparisons of rates that are given here weren't tested themselves, and neither they nor the methods' agreement should be read as a forecast of whether or where a film grows. Each surface is one small, ideal patch, which is taken to stay as it is. A rate is that of the most reactive site that was found, however scarce, so a face with few such sites can seem as reactive as one with many. Steps, grain boundaries, dirt, later reactions, the precursor's decomposition in the gas and the growth of nuclei are left out, so a ratio of first steps' rates isn't a film's selectivity. This method's transition states missed our check against measurements: r²SCAN+rVV10 put 18 of 19, mostly of small molecules on silicon and metals, lower against the gas than experiments do, and was off by 0.38 eV on average (76% of their mean size, or 3.7 decades in a rate at 250 °C), and rev-vdW-DF2 by 0.30 eV (59%). A second check judged r²SCAN+rVV10's mean errors by pass marks that we fixed beforehand. Its measurements are mostly of small molecules, and its desorptions mostly of weakly bound ones, near 200 K. The 55 free-energy barriers to desorption from metals were 22% off, mostly too high, which passes, but is no better than guessing one value for all (rev-vdW-DF2 was 30% off, mostly too low, and misses). Without Au and Ag r²SCAN+rVV10's error is 32%, which would miss. The 31 on bare oxides and graphite were 18% off, which passes (rev-vdW-DF2 was 29% off, and misses). The 20 prefactors of desorption were 1.5 decades off, mostly too high, which only just passes, but is no better than guessing one value for all. The 16 free-energy barriers to a first reaction on metals were 26% off, mostly too low, which misses (rev-vdW-DF2 was 26% off, mostly too low, and misses). The 14 free-energy barriers to a layer's decomposition on metals were 51% off, mostly too high, which misses, and is no better than guessing one value for all (rev-vdW-DF2 was 50% off, and misses). The worst was four times too high, in a perfect layer that left its fragments no free site, and 3 more layers gave no value. The 10 chances that a precursor reacts at a collision were 4.2 decades off, too high in 8, which misses, and is no better than guessing one value for all (rev-vdW-DF2 was 4.0 decades off, too high in 8, and misses). About half of those references are our estimates from the dose that saturates a face, whereas the calculation is for its best site. The 12 chances that H₂ or CH₄ reacts at a collision with a metal were 1.6 decades off, too high in 12, which passes (rev-vdW-DF2 was 1.0 decades off, too high in 10, and passes). The 43 full layers' densities were 27% off, which misses. On metals the outcome was right for 42 of 43 molecules that react on heating, and 18 of 27 that leave whole, which misses. Another 5 of its slowest cases hadn't ended. No rate was checked for a precursor of Mo, Ru or Hf, on a native oxide, or for any precursor on a layer. The fluorinated Si₃N₄ slab isn't in its lowest form. The values here count from the slab as it was prepared, unless they say otherwise.", "definitions": "Energies are electronic ones, in eV, with no zero-point term. A binding energy, a top and a reaction energy count from the surface and the molecule apart, and are negative where they lie lower. A reaction's top is its highest saddle, or what stands in for one, and its products may lie higher still. Its barrier is that top above the whole molecule's bound state, as it's given. No barrier was searched between that state and the gas or a path's start, so the desorption barrier is taken as the binding's size. A reaction's values are those of the site where its path was followed, and its product may lie lower at another. A table of the fastest reaction's rates takes each method's own fastest at each temperature. But on a layer each reaction's way in from the gas was followed too, and gives the top where it's the harder step. A layer's loss counts from the intact layer, with any co-reactant apart. It's that of one of the better-held molecules, so a weaker one may go sooner, and the last ones later. A method that has no value for it is given r²SCAN+rVV10's in the fates. Those and the uptakes are a freshly dosed layer's, before any co-reactant. A star marks what is bound to the surface, and ·H a molecule or ligand that has taken up a hydrogen.", "rates": {"about": "Rates are by transition-state theory, from each named method's energies on r²SCAN+rVV10's structures, with a value for each temperature. The spread is the range of the methods' logarithms. rev-vdW-DF2 and optB88-vdW are close kin, so their agreement shows little. Gases are ideal, with their translation, rigid rotation, symmetry number and spin. Calculated vibrations are r²SCAN+rVV10's harmonic ones, of the whole molecule and of the surface's light atoms that it engages. A small imaginary one counts as real, and any under 50 cm⁻¹ is raised to that. Estimated vibrations come from a rule of ours, which turns a gas's rigid motions into soft vibrations and is fitted to calculated ones, so their prefactors are only typical ones. On 919 calculated states, most of them outside that fit, it misses the free energy's thermal part by 12% on average (about 13-fold in a rate at 280 °C), and by far more with bulky ligands, so it's shifted to match a like calculated state where there is one. For a bulky precursor that is bonded or reacting on an insulator's layer, that shift instead comes from fits of ours to how tightly its structure is held, made on about 4,000 calculated states. With each face left out in turn, they miss those states' thermal part by 5% on average (about threefold in a rate at 250 °C). They're less sure in the most crowded states, and at a top that is no saddle. On a conductor's layer the same fits are used, and are less sure, since they were made on insulators. They're corrected there by half of their mean miss on the clean face, for that precursor or else for others. Every site is taken to cover 0.2 nm², to match the calculated one, to ignore its neighbours and to trap each molecule that strikes it while it's empty. Desorption follows from that by detailed balance. “At once” marks a constant over kT/h, about 10¹³ s⁻¹, where this theory fails and no spread is given. A reaction's rate is how fast an unreacted site is converted for good, if that were its only reaction. A product can fall back until its by-product leaves, or until a further step uses it up, which is assumed to take a second. Only the time that a site spends unreacted is counted, so a rate can exceed that step's. A layer's group that leaves as a molecule counts as lost only once it's in the gas. An H atom that splits off an arriving molecule on a metal is assumed not to return. The rate includes the wait for a molecule, so it can't exceed the collisions, and methods that all reach that limit may still differ on the barrier. Tunnelling, other conformers and a weakly bound molecule's free gliding are left out, so the spread isn't the whole error. These are single steps on an ideal face, and not rates of growth.", "celsius": [150, 250, 350], "pressures_Pa": {"precursor": 10, "inhibitor": 100, "co-reactant": 100}}, "surfaces": {"W(110)": {"is": "bare W(110)", "work_function_eV": {"r²SCAN+rVV10": 4.99}}, "fluorinated Si₃N₄": {"is": "amorphous Si₃N₄ with 4.3 F and 4.3 NH per nm²", "note": "This is one patch of 1.2 nm² of one glass, whose sites differ from each other and from other patches'. Its top has tetrahedra that share an edge, which may be unusually reactive.", "slab's_band_edges_from_the_vacuum_eV": {"r²SCAN+rVV10": {"highest_filled": -6.24, "lowest_empty": -2.17}, "HSE06-D3(BJ)": {"highest_filled": -6.92, "lowest_empty": -1.94}}}}, "precursor_on_the_clean_surfaces": {"W(110)": {"cell": "1.13 nm², 64 atoms before the gas, 3×3 k-points and 510 eV", "whole_molecule": {"held_by": "3 bonds between its Hf and the face's W and 3 bonds between its N and the face's W", "shortest_distances_Å": {"its Hf to the face's W": 2.97, "its N to the face's W": 2.3}, "its_most_stretched_bond": "Hf–N, by 7%", "bader_charge_of_the_bound_molecule_e": -0.37, "binding_energy_eV": {"r²SCAN+rVV10": -4.02, "rev-vdW-DF2": -3.41, "optB88-vdW": -3.36, "spread": "0.66 eV (16%)"}, "vibrations": "calculated", "desorption": {"log10_prefactor_per_second_at_250_C": 23.8, "log10_rate_constant_per_second": {"r²SCAN+rVV10": [-23.7, -14.6, -8.5], "rev-vdW-DF2": [-16.6, -8.8, -3.6], "optB88-vdW": [-15.9, -8.3, -3.2], "spread": [7.8, 6.3, 5.3]}}}, "fastest_reaction_by_r²SCAN+rVV10_at_250_C": {"equation": "Hf(NMe₂)₄ → C₈H₂₃HfN₄* + H*, by C–H scission", "sort": "scission of one of its C–H bonds", "lengths_at_its_top_Å": {"C–H, parting": 1.48}, "bader_charge_of_the_gas's_atoms_at_its_end_e": -1.24, "barrier_eV": {"r²SCAN+rVV10": 0.4, "rev-vdW-DF2": 0.37, "optB88-vdW": 0.44, "spread": "0.07 eV (18%)"}, "top_eV": {"r²SCAN+rVV10": -3.62, "rev-vdW-DF2": -3.04, "optB88-vdW": -2.92, "spread": "0.70 eV (19%)"}, "reaction_energy_eV": {"r²SCAN+rVV10": -4.89, "rev-vdW-DF2": -4.13, "optB88-vdW": -3.96, "spread": "0.93 eV (19%)"}, "vibrations": "calculated", "log10_prefactor_per_second_at_250_C": 13.2}, "log10_rate_of_the_fastest_reaction_per_site_per_second": {"r²SCAN+rVV10": [4.1, 4.1, 4.0], "rev-vdW-DF2": [4.1, 4.1, 4.0], "optB88-vdW": [4.1, 4.1, 4.0], "spread": [0.0, 0.0, 0.0]}, "other_reactions": [{"equation": "Hf(NMe₂)₄ → Hf(NMe₂)₃* + NMe₂*", "doubts": ["Some of these results are doubtful; see the notes after them."], "r²SCAN+rVV10": {"top_eV": -3.58, "reaction_energy_eV": -4.24}, "notes_on_the_results": {"doubts": ["At 250 °C its product mostly falls back.", "One of its bonds parts where no saddle was located, so its saddle is that of another stage."]}}]}, "fluorinated Si₃N₄": {"cell": "1.16 nm², 95 atoms before the gas, 1×1 k-points and 570 eV", "whole_molecule": {"held_by": "1 bond between its N and the face's Si and 1 bond between its Hf and the face's N", "shortest_distances_Å": {"its N to the face's Si": 1.96, "its Hf to the face's N": 2.38}, "its_most_stretched_bond": "Hf–N, by 13%", "bader_charge_of_the_bound_molecule_e": 0.04, "binding_energy_eV": {"r²SCAN+rVV10": -1.39, "rev-vdW-DF2": -1.18, "optB88-vdW": -1.49, "HSE06-D3(BJ)": -1.5, "ωB97M-V": -1.54, "spread": "0.36 eV (26%)"}, "vibrations": "calculated", "desorption": {"log10_prefactor_per_second_at_250_C": 21.9, "log10_rate_constant_per_second": {"r²SCAN+rVV10": [7.1, 10.0, 11.9], "rev-vdW-DF2": [9.7, 12.0, "at once"], "optB88-vdW": [6.0, 9.0, 11.1], "HSE06-D3(BJ)": [5.8, 8.9, 11.0], "ωB97M-V": [5.4, 8.6, 10.7], "spread": [4.3, 3.4, null]}}}, "fastest_reaction_by_r²SCAN+rVV10_at_250_C": {"equation": "N–H* + Hf(NMe₂)₄ → N–Hf(NMe₂)₃* + HNMe₂", "doubts": ["Some of these results are doubtful; see the notes after them."], "sort": "exchange of its NMe₂ with the face's N–H", "lengths_at_its_top_Å": {"N–H, parting": 1.21, "H–N, forming": 1.44, "Hf–N, forming": 2.24}, "barrier_eV": {"r²SCAN+rVV10": 0.55, "rev-vdW-DF2": 0.55, "optB88-vdW": 0.6, "HSE06-D3(BJ)": 0.58, "ωB97M-V": 0.68, "spread": "0.13 eV (24%)"}, "top_eV": {"r²SCAN+rVV10": -0.85, "rev-vdW-DF2": -0.64, "optB88-vdW": -0.89, "HSE06-D3(BJ)": -0.92, "ωB97M-V": -0.86, "spread": "0.28 eV (33%)"}, "reaction_energy_with_the_by_product_in_the_gas_eV": {"r²SCAN+rVV10": -0.88, "rev-vdW-DF2": -0.78, "optB88-vdW": -1.01, "HSE06-D3(BJ)": -1.11, "ωB97M-V": -0.99, "spread": "0.33 eV (38%)"}, "desorption_barrier_of_the_by_product_eV": {"r²SCAN+rVV10": 0.95, "rev-vdW-DF2": 0.82, "optB88-vdW": 0.93, "HSE06-D3(BJ)": 0.85, "ωB97M-V": 1.05, "spread": "0.23 eV (24%)"}, "vibrations": "calculated and estimated", "log10_prefactor_per_second_at_250_C": 12.0, "notes_on_the_results": {"doubts": ["On its path the molecule comes near its periodic image, so the values include that contact."]}}, "log10_rate_of_the_fastest_reaction_per_site_per_second": {"r²SCAN+rVV10": [3.5, 1.7, 0.5], "rev-vdW-DF2": [1.0, -0.3, -1.2], "optB88-vdW": [3.8, 2.1, 0.8], "HSE06-D3(BJ)": [4.0, 2.4, 1.1], "ωB97M-V": [3.6, 1.8, 0.6], "spread": [3.0, 2.7, 2.3]}, "other_reactions": [{"equation": "Hf(NMe₂)₄ → Hf(NMe₂)₃* + NMe₂*, opening one of the face's Si–N bonds", "doubts": ["Some of these results are doubtful; see the notes after them."], "r²SCAN+rVV10": {"top_eV": -0.96, "reaction_energy_eV": -1.42}, "notes_on_the_results": {"doubts": ["At 250 °C its product mostly falls back.", "Its saddle is very loose, or another motion's.", "On its path the molecule comes near its periodic image, so the values include that contact."]}}, {"equation": "F* + Hf(NMe₂)₄ → NMe₂* + HfF(NMe₂)₃", "r²SCAN+rVV10": {"reaction_energy_with_the_by_product_in_the_gas_eV": -0.44}}]}}, "inhibitor_on_the_clean_surfaces": {"W(110)": {"cell": "1.13 nm², 64 atoms before the gas, 3×3 k-points and 510 eV", "whole_molecule": {"held_by": "10 bonds between its C and the face's W and 1 bond between its N and the face's W", "shortest_distances_Å": {"its C to the face's W": 2.19, "its N to the face's W": 2.28}, "its_most_stretched_bond": "C–C, by 6%", "bader_charge_of_the_bound_molecule_e": -1.12, "binding_energy_eV": {"r²SCAN+rVV10": -3.68, "rev-vdW-DF2": -3.2, "optB88-vdW": -2.91, "spread": "0.77 eV (21%)"}, "vibrations": "calculated", "desorption": {"log10_prefactor_per_second_at_250_C": 19.5, "log10_rate_constant_per_second": {"r²SCAN+rVV10": [-24.6, -16.1, -10.4], "rev-vdW-DF2": [-18.8, -11.5, -6.5], "optB88-vdW": [-15.3, -8.7, -4.2], "spread": [9.3, 7.4, 6.2]}}}, "fastest_reaction_by_r²SCAN+rVV10_at_250_C": {"equation": "aniline → NHPh* + H*, by N–H scission", "doubts": ["Some of these results are doubtful; see the notes after them."], "sort": "scission of its N–H bond", "lengths_at_its_top_Å": {"N–H, parting": 1.38}, "bader_charge_of_the_gas's_atoms_at_its_end_e": -1.82, "barrier_eV": {"r²SCAN+rVV10": 0.92, "rev-vdW-DF2": 0.89, "optB88-vdW": 0.91, "spread": "0.03 eV (3%)"}, "top_eV": {"r²SCAN+rVV10": -2.77, "rev-vdW-DF2": -2.31, "optB88-vdW": -2.0, "spread": "0.77 eV (28%)"}, "vibrations": "calculated", "log10_prefactor_per_second_at_250_C": 13.5, "notes_on_the_results": {"doubts": ["By r²SCAN+rVV10 at 250 °C its H could return within a second, so its rate holds only if that H is carried off.", "Its reaction energy is that of a lower form of the product, to which no way was calculated."]}}, "log10_rate_of_the_fastest_reaction_per_site_per_second": {"r²SCAN+rVV10": [4.4, 5.3, 5.3], "rev-vdW-DF2": [4.8, 5.3, 5.3], "optB88-vdW": [4.5, 5.3, 5.3], "spread": [0.4, 0.0, 0.0]}, "other_reactions": [{"equation": "aniline → C₆H₆N* + H*, by C–H scission", "r²SCAN+rVV10": {"top_eV": -2.75}}]}, "fluorinated Si₃N₄": {"cell": "1.16 nm², 95 atoms before the gas, 1×1 k-points and 570 eV", "whole_molecule": {"held_by": "1 bond between its N and the face's Si and 1 hydrogen bond between its H and the face's N", "shortest_distances_Å": {"its N to the face's Si": 2.12, "its H to the face's N": 2.03}, "its_most_stretched_bond": "N–C, by 3%", "bader_charge_of_the_bound_molecule_e": 0.05, "binding_energy_eV": {"r²SCAN+rVV10": -0.92, "rev-vdW-DF2": -0.84, "optB88-vdW": -0.98, "HSE06-D3(BJ)": -1.01, "ωB97M-V": -0.98, "spread": "0.17 eV (18%)"}, "vibrations": "calculated", "desorption": {"log10_prefactor_per_second_at_250_C": 18.4, "log10_rate_constant_per_second": {"r²SCAN+rVV10": [9.0, 10.8, 12.0], "rev-vdW-DF2": [9.9, 11.6, 12.6], "optB88-vdW": [8.2, 10.2, 11.5], "HSE06-D3(BJ)": [7.9, 9.9, 11.2], "ωB97M-V": [8.3, 10.2, 11.5], "spread": [2.0, 1.7, 1.4]}}}, "fastest_reaction_by_r²SCAN+rVV10_at_250_C": {"equation": "aniline → NHPh* + H*, by N–H scission, opening one of the face's Si–N bonds", "sort": "scission of its N–H bond", "lengths_at_its_top_Å": {"N–H, parting": 1.02, "N–Si, parting": 2.44, "H–N, forming": 2.11, "N–Si, forming": 1.94}, "bader_charge_of_the_gas's_atoms_at_its_end_e": -0.34, "barrier_eV": {"r²SCAN+rVV10": 1.13, "rev-vdW-DF2": 1.06, "optB88-vdW": 1.12, "HSE06-D3(BJ)": 1.16, "ωB97M-V": 1.17, "spread": "0.11 eV (10%)"}, "top_eV": {"r²SCAN+rVV10": 0.21, "rev-vdW-DF2": 0.22, "optB88-vdW": 0.13, "HSE06-D3(BJ)": 0.15, "ωB97M-V": 0.19, "spread": "0.09 eV (43%)"}, "vibrations": "calculated", "log10_prefactor_per_second_at_250_C": 12.8}, "log10_rate_of_the_fastest_reaction_per_site_per_second": {"r²SCAN+rVV10": [-4.0, -3.3, -3.5], "rev-vdW-DF2": [-4.1, -3.6, -4.7], "optB88-vdW": [-3.0, -2.6, -3.3], "HSE06-D3(BJ)": [-3.3, -2.7, -3.1], "ωB97M-V": [-3.7, -3.1, -3.2], "spread": [1.1, 1.0, 1.6]}, "other_reactions": [{"equation": "F* + aniline → NHPh* + HF", "r²SCAN+rVV10": {"top_eV": 0.68, "reaction_energy_with_the_by_product_in_the_gas_eV": 0.81}}]}}, "inhibitor_layers": {"W(110)": {"form": "a layer of C₆H₆N from aniline, held by N–W and C–W bonds (aniline → C₆H₆N* + ½ H₂)", "molecules_in_the_cell": 4, "molecules_per_nm2": 2.7, "height_Å": 3.5, "bonds_to_the_face": {"N–W": {"for_each_molecule": 2.0, "mean_Å": 2.21}, "C–W": {"for_each_molecule": 6.0, "mean_Å": 2.4}}, "share_of_the_face_hidden_from_above": 0.9, "widest_opening_from_above_Å": 1.9, "widest_opening_with_one_missing_Å": 4.2, "energy_of_adding_the_first_eV": {"r²SCAN+rVV10": -3.16, "rev-vdW-DF2": -2.84, "optB88-vdW": -2.62, "spread": "0.54 eV (17%)"}, "loss_by_H₂O": {"equation": "C₆H₆N* + H₂O → aniline + OH*", "doubts": ["Some of these results are doubtful; see the notes after them."], "note": "In r²SCAN+rVV10 its top is crossed far faster than this, and the rate is set by the escape of what leaves.", "vibrations": "calculated", "notes_on_the_results": {"doubts": ["The layer is crowded, in that its weakest molecule gains 1.6 eV less than a lone one in r²SCAN+rVV10. Any one molecule's loss can relieve that, so a fast loss may only thin the layer."]}}}, "fluorinated Si₃N₄": {"form": "a layer of C₆H₆N and H from aniline, held by N–Si bonds, in which each molecule has opened one of the face's own bonds (aniline → C₆H₆N* + H*)", "molecules_in_the_cell": 4, "molecules_per_nm2": 3.4, "height_Å": 5.1, "bonds_to_the_face": {"N–Si": {"for_each_molecule": 1.2, "mean_Å": 1.73}}, "hydrogen_bonds": {"the face's N–H to its N": {"for_each_molecule": 0.2, "mean_Å": 2.06}}, "share_of_the_face_hidden_from_above": 0.86, "widest_opening_from_above_Å": 1.9, "widest_opening_with_one_missing_Å": 3.8, "face's_protons_left_in_the_cell": {"N–H": 9}, "energy_of_adding_the_first_eV": {"r²SCAN+rVV10": -1.58, "rev-vdW-DF2": -1.33, "optB88-vdW": -1.51, "HSE06-D3(BJ)": -1.66, "ωB97M-V": -1.62, "spread": "0.33 eV (21%)"}, "notes_on_the_results": {"doubts": ["By r²SCAN+rVV10 this form wouldn't be taken up in 100 s at 100 Pa and then stay for a second, between 100 and 300 °C, so the layer may not form."]}}}, "precursor_on_a_full_layer": {"W(110)": {"cell": "1.48 nm², with 136 atoms in the slab and its layer, 2×2 k-points and a cutoff of 510 eV", "whole_molecule": {"held_by": "no bond or hydrogen bond, going by distances", "shortest_distances_Å": {"its H to an inhibitor's H": 2.1}, "height_of_its_Hf_above_the_undisturbed_layer's_highest_heavy_atom_Å": 1.7, "bader_charge_of_the_bound_molecule_e": -0.01, "binding_energy_eV": {"r²SCAN+rVV10": -0.97, "rev-vdW-DF2": -0.82, "optB88-vdW": -1.12, "spread": "0.30 eV (31%)"}, "vibrations": "estimated", "desorption": {"log10_prefactor_per_second_at_250_C": 19.1, "log10_rate_constant_per_second": {"r²SCAN+rVV10": [8.8, 10.8, 12.1], "rev-vdW-DF2": [10.6, 12.3, "at once"], "optB88-vdW": [7.1, 9.4, 11.0], "spread": [3.5, 2.9, null]}}}, "fastest_reaction_by_r²SCAN+rVV10_at_250_C": {"equation": "Hf(NMe₂)₄ → C₈H₂₃HfN₄* + H*, by C–H scission", "doubts": ["Some of these results are doubtful; see the notes after them."], "sort": "scission of one of its C–H bonds", "lengths_at_its_top_Å": {"C–H, parting": 1.63}, "barrier_eV": {"r²SCAN+rVV10": 1.0, "rev-vdW-DF2": 1.15, "optB88-vdW": 1.25, "spread": "0.25 eV (25%)"}, "top_eV": {"r²SCAN+rVV10": 0.03, "rev-vdW-DF2": 0.33, "optB88-vdW": 0.13, "spread": "0.30 eV"}, "reaction_energy_eV": {"r²SCAN+rVV10": -0.86, "rev-vdW-DF2": -0.47, "optB88-vdW": -0.64, "spread": "0.39 eV (45%)"}, "vibrations": "estimated", "log10_prefactor_per_second_at_250_C": 11.6, "notes_on_the_results": {"doubts": ["By r²SCAN+rVV10 at 250 °C its H could return within a second, so its rate holds only if that H is carried off.", "Its saddle wasn't followed down to the reactants and the products.", "The search moved inhibitors by up to 1.9 Å across the face, and the energies include that. No barrier to those moves was calculated, so the layer may block more than this shows."]}}, "log10_rate_of_the_fastest_reaction_per_site_per_second": {"r²SCAN+rVV10": [-2.8, -3.0, -3.0], "rev-vdW-DF2": [-6.4, -5.9, -5.5], "optB88-vdW": [-4.0, -4.0, -3.9], "spread": [3.6, 2.9, 2.5]}, "other_reactions": [{"equation": "Hf(NMe₂)₄ → Hf(NMe₂)₃* + NMe₂*", "doubts": ["Some of these results are doubtful; see the notes after them."], "r²SCAN+rVV10": {"top_eV": 0.53, "reaction_energy_eV": -0.54}, "notes_on_the_results": {"doubts": ["At 250 °C its product mostly falls back.", "The search moved inhibitors by up to 2.3 Å across the face, and the energies include that. No barrier to those moves was calculated, so the layer may block more than this shows."]}}, {"equation": "[C₆H₅N]H* + Hf(NMe₂)₄ → [C₆H₅N]Hf(NMe₂)₃* + HNMe₂, where the inhibitor's group is in square brackets", "r²SCAN+rVV10": {"reaction_energy_with_the_by_product_in_the_gas_eV": -0.62}}]}, "fluorinated Si₃N₄": "It wasn't calculated, since this layer isn't shown to stay at any of these temperatures, by any of the methods."}, "precursor_on_a_layer_with_one_molecule_missing": {"W(110)": {"cell": "1.48 nm², with 123 atoms in the slab and its layer, 2×2 k-points and a cutoff of 510 eV", "whole_molecule": {"held_by": "hydrogen bonding of its N to an inhibitor's H", "shortest_distances_Å": {"its N to an inhibitor's H": 2.35}, "height_of_its_Hf_above_the_undisturbed_layer's_highest_heavy_atom_Å": 2.6, "bader_charge_of_the_bound_molecule_e": -0.05, "binding_energy_eV": {"r²SCAN+rVV10": -1.08, "rev-vdW-DF2": -0.88, "optB88-vdW": -1.17, "spread": "0.29 eV (27%)"}, "vibrations": "estimated", "desorption": {"log10_prefactor_per_second_at_250_C": 19.1, "log10_rate_constant_per_second": {"r²SCAN+rVV10": [7.6, 9.8, 11.3], "rev-vdW-DF2": [10.0, 11.7, 12.9], "optB88-vdW": [6.4, 8.9, 10.5], "spread": [3.6, 2.8, 2.4]}}}, "fastest_reaction_by_r²SCAN+rVV10_at_250_C": {"equation": "[C₆H₅N]H* + Hf(NMe₂)₄ → [C₆H₅N]Hf(NMe₂)₃* + HNMe₂, where the inhibitor's group is in square brackets", "sort": "an attack at the inhibitor's own N–H", "lengths_at_its_top_Å": {"N–H, parting": 1.43, "H–N, forming": 1.23, "Hf–N, forming": 3.92}, "barrier_eV": {"r²SCAN+rVV10": 0.61, "rev-vdW-DF2": 0.56, "optB88-vdW": 0.63, "spread": "0.07 eV (11%)"}, "top_eV": {"r²SCAN+rVV10": -0.47, "rev-vdW-DF2": -0.31, "optB88-vdW": -0.54, "spread": "0.23 eV (49%)"}, "reaction_energy_with_the_by_product_in_the_gas_eV": {"r²SCAN+rVV10": -1.25, "rev-vdW-DF2": -0.98, "optB88-vdW": -1.15, "spread": "0.27 eV (22%)"}, "desorption_barrier_of_the_by_product_eV": "The products lie under 0.1 eV higher apart than where the path ended, which may be a strained state.", "vibrations": "estimated", "log10_prefactor_per_second_at_250_C": 11.6}, "log10_rate_of_the_fastest_reaction_per_site_per_second": {"r²SCAN+rVV10": [2.6, 1.4, 0.6], "rev-vdW-DF2": [0.8, -0.1, -0.6], "optB88-vdW": [3.4, 2.1, 1.2], "spread": [2.6, 2.2, 1.8]}, "other_reactions": [{"equation": "Hf(NMe₂)₄ → C₈H₂₃HfN₄* + H*, by C–H scission", "r²SCAN+rVV10": {"top_eV": -0.4, "reaction_energy_eV": -1.73}}]}, "fluorinated Si₃N₄": "It wasn't calculated, since this layer isn't shown to stay at any of these temperatures, by any of the methods."}, "comparison": {"about": "These are calculated steps on ideal slabs, and no forecast of whether or where a film grows, even where the methods agree. A rule that we built on such steps called 22 of 50 published cases of selective deposition rightly (44%), where always saying “no selectivity” gets 25. What follows comes from the same states as the rates above. The precursor's uptake is how often an empty site gains it for at least a second. Where the bound molecule stays that long, every collision is assumed to count, less any that a calculated saddle before that state turns back. Otherwise it's the collisions times the chance of its likeliest reaction that leaves its central atom there. It has a range where a product can fall back or carry that atom off, or where the whole molecule, if it ignored its neighbours, would fill most sites but leaves within a second, as the further step that uses that state up takes a second or no time. Where r²SCAN+rVV10 has a by-product leave within that second, its calculated exit is the further step, and gives no range. By our own criterion the inhibitor stays where a lone molecule takes the layer's form within 100 s at 100 Pa, and then can't return to the gas within a second. A form that loses an H to a metal, or an acidic one to a bare metallic nitride's N or a metal's adsorbed O (whose hop to the metal is assumed), stays instead unless it's over 0.2 eV uphill in free energy, with that H adsorbed or gone as H₂ at 0.1 Pa, and always where we lack the H's energy. The layer is then taken to be complete, unless heat removes one of its molecules, or takes one over the top of a scission on a metal (other than a β hydrogen's), within a second, which may only thin it, and the precursor then has no rate. Nor has it where a form that wouldn't last crosses such a top, or loses one of two fragments other than H, sooner than it returns to the gas. Otherwise, where no form stays the surface is taken to be clean, though a few molecules may still break there, and where only another form does, whose layer wasn't calculated, the precursor has no rate. A layer is full by our own cut-off on what a further molecule gains, and a missing molecule's site is as it was before the inhibitor came. Further bonds, cross-links and reactions of a molecule's leftover ligands are left out, and only a few sorts of loss were searched. A form that has given off a by-product is assumed not to return, though on a hydroxylated oxide it might, by taking a neighbouring OH's proton.", "the_inhibitor's_fate": {"W(110)": {"note": "These leave out its decomposition, which has no calculated rate.", "r²SCAN+rVV10": ["stays unless it decomposes", "stays unless it decomposes", "stays unless it decomposes"], "rev-vdW-DF2": ["stays unless it decomposes", "stays unless it decomposes", "stays unless it decomposes"], "optB88-vdW": ["stays unless it decomposes", "stays unless it decomposes", "stays unless it decomposes"]}, "fluorinated Si₃N₄": {"r²SCAN+rVV10": ["reacts too slowly to stay", "reacts too slowly to stay", "reacts too slowly to stay"], "rev-vdW-DF2": ["reacts too slowly to stay", "reacts too slowly to stay", "doesn't stay"], "optB88-vdW": ["reacts too slowly to stay", "reacts too slowly to stay", "doesn't stay"], "HSE06-D3(BJ)": ["reacts too slowly to stay", "reacts too slowly to stay", "reacts too slowly to stay"], "ωB97M-V": ["reacts too slowly to stay", "reacts too slowly to stay", "reacts too slowly to stay"]}}, "log10_of_the_precursor's_uptake_on_W(110)_over_that_on_fluorinated Si₃N₄": {"without the inhibitor": {"r²SCAN+rVV10": [0.7, 2.4, 3.6], "rev-vdW-DF2": ["1.5 to 3.1", "3.0 to 4.4", "4.0 to 5.3"], "optB88-vdW": [0.3, "0.1 to 1.9", "1.1 to 3.2"], "spread": [2.8, 2.9, 2.9]}}, "at_250_C": {"the inhibitor": "By r²SCAN+rVV10, on W(110) the inhibitor stays unless it decomposes, and on fluorinated Si₃N₄ it reacts too slowly to stay. On W(110) no rate is given for the layer's loss by heat. On fluorinated Si₃N₄ the inhibitor would react in about 10^3.3 s, so a longer dose or a slightly lower barrier would leave some of it.", "without the inhibitor": "By r²SCAN+rVV10, on W(110) the precursor binds by 4.0 eV and stays, and is assumed to be taken up at every collision, which is an upper limit, as any barrier on its way in is left out. On fluorinated Si₃N₄ the precursor is taken up by reacting (N–H* + Hf(NMe₂)₄ → N–Hf(NMe₂)₃* + HNMe₂), at about 10^2 s⁻¹. On fluorinated Si₃N₄ part of that reaction's way has no calculated top, so the rate may be too high. On fluorinated Si₃N₄ the precursor also reacts and leaves again (F* + Hf(NMe₂)₄ → NMe₂* + HfF(NMe₂)₃), at about 10^-3 s⁻¹, which doesn't deposit its central atom but changes the face. Its calculated uptake is at least tenfold faster on W(110) by r²SCAN+rVV10 and rev-vdW-DF2, but left undecided between the two by optB88-vdW. It's over 1 s⁻¹ on both by r²SCAN+rVV10 and optB88-vdW."}}, "run_times": {"about": "Measured hours of all the calculations that this pair draws on, most of which other records share. A card is a GPU.", "programs": ["dft", "dft", "PET-MAD-S 1.6.0", "simple-dftd3 1.7"], "r²SCAN+rVV10": {"core_hours": 1201.31}, "rev-vdW-DF2": {"core_hours": 142.49}, "optB88-vdW": {"core_hours": 153.26}, "HSE06-D3(BJ)": {"core_hours": 45.39}, "ωB97M-V": {"core_hours": 101.5, "card_hours": 0.01}, "searches, and other runs": {"core_hours": 592.94, "card_hours": 0.38}}}